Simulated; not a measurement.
{"formula": "Ca2Ir3AuGa4", "space_group": "P-4m2", "property": "Bader charges", "method": {"name": "r²SCAN, with Bader's analysis of the density", "program": "our DFT code", "known_error": "In our tests on over 100 crystals, our DFT code's and VASP's mean charges of an element differed by 0.01 e in the median, and by about 0.3 e at most, in perchlorates, where our DFT code's match a calculation with all the electrons."}, "notes": ["Sites are numbered by element in the order of the structure's list, and are given only where an element's atoms differ by 0.05 e or more.", "A Bader charge is not an oxidation state: in a salt it's usually smaller, and in an alloy it also counts how the atoms share the space.", "Our own script averages the atoms' charges, and gives any maximum of the density on a bond between two like atoms of a non-metal or metalloid to those atoms.", "Electrons between the atoms, as in an electride, count as an atom's unless the density has a maximum there.", "The values leave out spin–orbit coupling."], "values": {"mean_charges_e": {"Ca": 1.45, "Ir": -1.32, "Au": -0.75, "Ga": 0.46}, "charges_of_unlike_sites_e": {"Ir1": -0.9, "Ir2": -1.53, "Ga1": 0.52, "Ga2": 0.52, "Ga3": 0.39}, "mean_basin_volumes_Å3": {"Ca": 13.4, "Ir": 25.7, "Au": 22.6, "Ga": 14.4}}, "structure": {"cell": {"a": 4.151, "c": 10.687}, "sites": [["Ca", "2g", 0, 0.5, 0.2571], ["Ir", "1a", 0, 0, 0], ["Ir", "2g", 0, 0.5, 0.6326], ["Au", "1b", 0.5, 0.5, 0], ["Ga", "1c", 0.5, 0.5, 0.5], ["Ga", "1d", 0, 0, 0.5], ["Ga", "2g", 0, 0.5, 0.8619]], "relaxed_in": "r²SCAN", "starting_structure": "a calculated one from the Alexandria database"}, "ground_state": {"method": "r²SCAN", "program": "our DFT code", "energy_above_hull_meV_per_atom": 29, "magnetic_order": "none"}, "run_times": {"this_property": ["Our DFT code, r²SCAN single point with Bader charges (10 atoms, 486 k-points): 45 s on 4 vCPUs (AMD EPYC)."]}}